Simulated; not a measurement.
{"film": "amorphous Si₃N₄", "guest": "Re", "method": "Plane-wave PAW DFT in our DFT code, at Γ, in fixed periodic cells with one added atom of the guest. Many starts were proposed by a learned potential, and r²SCAN found every structure here, with a cutoff of 330 eV, coarse grids and a held total spin. Energies are single points at those structures, with a free spin and the program's search for lower electronic states, in r²SCAN, r²SCAN+rVV10 and PBEsol at 570 eV, and in HSE06 and DD-PBE0 at 510 eV. (The cutoffs are smooth, and the program's warnings quote their upper ends, 10% higher.) Another method may prefer another site, spin or path than r²SCAN's. DD-PBE0 is PBE0 with 1/ε∞ of exact exchange, here 0.24. A full shell with a wide gap was tested for a magnetic state only in r²SCAN. There is no spin–orbit coupling, and no thermal or zero-point term. A cell's highest filled and lowest empty Kohn–Sham levels are given where they lie at the guest, shifted for its images, which can put them outside the gap.", "cells": "The film is modelled by 6 periodic cells, with no surface, which were chosen from 32 for a low energy, a wide gap and few dangling bonds. First learned NEP potentials quenched them from the melt at a median rate of about 20 K/ps and a chosen density, with springs against gas molecules, and the learned PET-MAD-S 1.6 annealed those. r²SCAN, in an earlier build of our DFT code, then aged each by keeping whichever of over 100 local disturbances lowered it, and r²SCAN+rVV10 relaxed it to zero stress. This record uses 4 of them.", "check_against_measurements": "We found no measured energy of solution or charge level to check these against. Ten ions' bonds in silica, two silicate glasses and As₂Se₃ were a mean of 3.7% from those in X-ray absorption, and mostly too long, which missed our mark of 3%. The measured ions have compensating charges nearby, which these lack, and six are in a glass of another composition.", "known_errors": "Cells scatter by a median 0.14 eV, and in 10 trials another seed's first search moved the stablest energy by a mean of 0.15 eV (each about 6% of a typical one), and at worst by 0.65 eV. In cells four times as large, 9 energies at charge +1 moved by a mean of 0.02 eV (about 1%), 16 at +2 by 0.10 eV (2%), and 10 at higher charges by 0.25 eV (5%), and at worst by 0.53 eV. About a tenth of charged sites have a potential that is centred away from the guest, and can be further off. VASP's r²SCAN, at the same structures, differed from 21 energies of solution by a mean of 0.04 eV (1.5%). A search twice as hard found a site over 0.1 eV lower for 16 of 81 charges, and ended that much higher for 3. Real films have rarer and deeper sites, and other defects, than a few small cells do, and their density may differ.", "film_alone": {"atoms_in_a_cell": {"N": 64, "Si": 48}, "density_g_per_cm3": 3.08, "r²SCAN_permittivity_at_Γ_as_a_median_of_three_cells": {"static": 8.44, "optical": 4.11}, "gap_at_Γ_eV": {"r²SCAN": 3.44, "r²SCAN+rVV10": 3.4, "PBEsol": 2.91, "HSE06": 4.31, "DD-PBE0": 4.98}, "flaws_summed_over_these_cells": {"N with 4 bonds": 14, "N with 2 bonds": 8, "Si with 5 bonds": 6}}, "definitions": "An energy of solution is that of moving one atom from its own crystal (hcp Re, relaxed in each semilocal method on a dense mesh), or from the vacuum, to the lowest site found in a cell. Any electrons go to or from the middle of that method's gap. A real contact sets another Fermi level, and each eV higher adds the charge × 1 eV, so a negative energy needn't mean that the metal dissolves. A charge is the whole cell's, and needn't be the guest's oxidation state. Its images are corrected by Kumagai and Oba's scheme. Charges from 0 to +4 were tried. A learned potential relaxed over 100 starts in a cell, in its voids and its bonds, and at each charge r²SCAN relaxed the lowest few and some others. In cell 1 r²SCAN also started from low sites found there for Pb. The guest replaces no atom, so a slow reaction with the film could end lower. A charge has values only if r²SCAN leaves no loose electron, hole or spin in the film in at least half of the cells, though the film's own bonds may take up or give a pair of electrons. A level under 0 or over the gap lies in a band. Two of the film's atoms count as bonded up to 0.33 Å over their covalent radii's sum, unless both are Si, Ge, B or P and they share two or more N, O or C neighbours. A bond is listed as broken or made only if their distance also changes by over 0.5 Å, and a metal's contacts with metals, Si or Ge aren't listed.", "stablest_charge_at_mid-gap": {"r²SCAN": "0", "r²SCAN+rVV10": "0", "PBEsol": "0", "HSE06": "0", "DD-PBE0": "0"}, "its_mean_energy_of_solution_eV": {"from_its_crystal": {"r²SCAN": 3.46, "r²SCAN+rVV10": 3.39, "PBEsol": 3.54}, "from_the_free_atom": {"r²SCAN": -4.04, "r²SCAN+rVV10": -4.57, "PBEsol": -5.25, "HSE06": -3.5, "DD-PBE0": -3.52}}, "references'_moments_μB": {"the_free_atom": 5.0}, "mean_charge_levels_over_the_valence_edge_eV": {"r²SCAN": {"+3/+2": 0.11, "+2/+1": 0.69, "+1/0": 1.5}, "r²SCAN+rVV10": {"+4/+3": -0.85, "+3/+2": 0.11, "+2/+1": 0.68, "+1/0": 1.51}, "PBEsol": {"+4/+3": -0.81, "+3/+2": 0.13, "+2/+1": 0.56, "+1/0": 1.38}, "HSE06": {"+4/+3": -0.3, "+3/+2": 0.73, "+2/+1": 1.29, "+1/0": 2.1}, "DD-PBE0": {"+4/+3": 0.04, "+3/+2": 1.07, "+2/+1": 1.62, "+1/0": 2.44}}, "methods_agree_on": {"the_stablest_charge": true, "the_sign_from_its_crystal": true, "the_sign_from_the_free_atom": true}, "by_charge": {"0": {"mean_from_its_crystal_eV": {"r²SCAN": 3.46, "r²SCAN+rVV10": 3.39, "PBEsol": 3.54}, "mean_from_the_free_atom_eV": {"r²SCAN": -4.04, "r²SCAN+rVV10": -4.57, "PBEsol": -5.25, "HSE06": -3.5, "DD-PBE0": -3.52}, "r²SCAN_lowest_sites": {"cell 1": {"from_its_crystal_eV": 3.07, "film's_bonds_changed": {"broken": {"Si–N": 6}, "made": {"Si–N": 5}}, "neighbours_Å": "N 2.12, N 2.23, N 2.25, Si 2.32, Si 2.46, N 2.46, N 2.48", "guest's_Bader_charge_e": 0.5, "cell's_moment_μB": 1.0, "guest's_Hirshfeld_moment_μB": 0.72, "highest_filled_level": {"over_the_film's_valence_edge_eV": 1.15, "share_on_the_guest": 0.65}, "lowest_empty_level": {"over_the_film's_valence_edge_eV": 2.18, "share_on_the_guest": 0.56}, "atoms_within_3.6_Å_of_the_guest_xyz": "N -0.73 0.41 1.95; N 0.83 -1.98 0.59; N -1.60 -1.58 -0.21; Si 2.20 0.30 0.67; Si 0.42 2.41 -0.21; N 0.97 -0.17 -2.25; N -1.38 2.06 -0.15; Si -2.03 1.34 1.38; Si -0.67 -2.71 0.68; Si 0.61 1.01 2.88; N 2.08 0.17 2.40; Si 2.57 -1.03 -1.86; Si -3.23 -0.79 -0.28; N 3.24 -0.84 -0.28; N 1.43 2.48 -1.77; Si -1.91 -2.08 -1.89; N -2.75 -0.62 -1.97; Si 0.97 1.40 -3.02; N 3.13 1.72 0.36; N -3.44 0.37 0.97"}, "cell 2": {"from_its_crystal_eV": 3.47, "film's_bonds_changed": {"broken": {"Si–N": 3}}, "neighbours_Å": "N 2.12, N 2.13, N 2.14, Si 2.35, Si 2.43, Si 2.46, N 2.55, N 2.69", "guest's_Bader_charge_e": -0.01, "cell's_moment_μB": 1.0, "guest's_Hirshfeld_moment_μB": 0.63, "highest_filled_level": {"over_the_film's_valence_edge_eV": 0.93, "share_on_the_guest": 0.43}, "lowest_empty_level": {"over_the_film's_valence_edge_eV": 2.12, "share_on_the_guest": 0.48}, "atoms_within_3.6_Å_of_the_guest_xyz": "N -0.29 -2.08 -0.34; N -1.55 1.43 0.31; N 1.32 1.55 -0.65; Si -1.85 -1.41 -0.37; Si -1.19 0.33 -2.09; Si 1.07 -0.93 -2.02; N 1.07 1.07 2.04; N 2.01 -1.51 0.98; Si 0.62 -2.64 1.00; Si 2.41 0.01 1.80; Si 2.86 0.88 -0.89; N 0.05 -0.21 -3.20; N -0.31 -2.16 2.35; N -2.45 -0.89 -1.92; Si -2.63 1.16 1.60; Si 1.11 3.14 -0.15; N 2.79 -0.62 -1.77; Si -1.76 2.78 -0.76; Si -0.14 1.01 3.29; N -1.63 2.00 -2.29"}, "cell 3": {"from_its_crystal_eV": 4.11, "film's_bonds_changed": "none", "neighbours_Å": "N 2.12, N 2.21, N 2.31, N 2.37, Si 2.37, Si 2.58", "guest's_Bader_charge_e": 0.25, "cell's_moment_μB": 1.0, "guest's_Hirshfeld_moment_μB": 0.8, "highest_filled_level": {"over_the_film's_valence_edge_eV": 1.39, "share_on_the_guest": 0.62}, "lowest_empty_level": {"over_the_film's_valence_edge_eV": 2.99, "share_on_the_guest": 0.43}, "atoms_within_3.6_Å_of_the_guest_xyz": "N 1.20 -0.58 1.64; N -1.06 0.24 -1.92; N -2.26 -0.31 0.37; N 1.21 -1.31 -1.55; Si 0.34 1.53 -1.77; Si -0.40 -1.30 -2.18; Si -1.77 -1.88 0.13; Si -0.09 -0.78 2.69; N -0.82 -2.30 1.84; N -1.27 -2.51 -1.42; N -1.01 0.66 2.98; N 1.76 2.42 -1.53; Si 2.05 -2.66 -0.80; Si 2.18 -0.37 -2.70; N 1.07 0.76 -3.25; Si -2.15 1.36 -2.48; Si -3.50 0.79 0.14"}, "cell 4": {"from_its_crystal_eV": 3.19, "film's_bonds_changed": {"broken": {"Si–N": 2}, "made": {"Si–N": 1}}, "neighbours_Å": "N 2.12, N 2.24, N 2.31, N 2.35, Si 2.40, Si 2.62", "guest's_Bader_charge_e": 0.56, "cell's_moment_μB": 3.0, "guest's_Hirshfeld_moment_μB": 2.23, "highest_filled_level": {"over_the_film's_valence_edge_eV": 0.95, "share_on_the_guest": 0.52}, "lowest_empty_level": {"over_the_film's_valence_edge_eV": 2.49, "share_on_the_guest": 0.61}, "atoms_within_3.6_Å_of_the_guest_xyz": "N 0.05 -0.92 1.90; N 0.14 1.50 -1.66; N 1.70 1.47 0.52; N 0.99 -2.12 -0.26; Si -2.08 1.15 0.38; Si 1.04 0.10 -2.40; Si 0.30 -2.48 1.30; Si 0.94 2.65 -0.56; N -1.49 1.89 1.86; Si 0.26 -2.67 -1.75; N 2.73 0.21 -1.81; Si -1.41 2.11 -2.25; N 0.55 -1.54 -2.97; N -2.28 2.41 -0.79; Si 3.07 1.45 -0.70; Si 0.82 -0.42 3.34; Si 2.10 1.95 2.12"}}}, "+1": {"mean_from_its_crystal_eV": {"r²SCAN": 3.68, "r²SCAN+rVV10": 3.58, "PBEsol": 3.61}, "mean_from_the_free_atom_eV": {"r²SCAN": -3.83, "r²SCAN+rVV10": -4.38, "PBEsol": -5.18, "HSE06": -3.45, "DD-PBE0": -3.47}, "r²SCAN_lowest_sites": {"cell 1": {"from_its_crystal_eV": 3.72, "charge_correction_in_that_eV": 0.19, "film's_bonds_changed": {"broken": {"Si–N": 6}, "made": {"Si–N": 5}}, "neighbours_Å": "N 2.03, N 2.17, N 2.21, Si 2.40, N 2.44, N 2.51, Si 2.52", "guest's_Bader_charge_e": 0.87, "cell's_moment_μB": 2.0, "guest's_Hirshfeld_moment_μB": 1.47, "highest_filled_level": {"over_the_film's_valence_edge_eV": -0.08, "share_on_the_guest": 0.36}, "lowest_empty_level": {"over_the_film's_valence_edge_eV": 1.11, "share_on_the_guest": 0.65}, "atoms_within_3.6_Å_of_the_guest_xyz": "N -0.69 0.46 1.85; N 0.83 -1.92 0.56; N -1.58 -1.52 -0.24; Si 2.28 0.36 0.65; N 0.96 -0.12 -2.24; N -1.36 2.10 -0.19; Si 0.42 2.47 -0.24; Si -2.04 1.43 1.34; Si -0.68 -2.68 0.66; Si 0.62 1.06 2.87; N 2.07 0.21 2.36; Si -3.23 -0.73 -0.31; Si 2.59 -0.99 -1.89; N 3.25 -0.79 -0.31; N 1.42 2.51 -1.77; Si -1.91 -2.03 -1.93; N -2.72 -0.55 -1.99; Si 0.97 1.45 -3.04; N -3.43 0.43 0.95"}, "cell 2": {"from_its_crystal_eV": 3.69, "charge_correction_in_that_eV": 0.19, "film's_bonds_changed": {"broken": {"Si–N": 2}, "made": {"Si–N": 1}}, "neighbours_Å": "N 1.94, N 2.07, N 2.18, Si 2.24, N 2.28", "guest's_Bader_charge_e": 0.42, "cell's_moment_μB": 0, "highest_filled_level": {"over_the_film's_valence_edge_eV": 0.63, "share_on_the_guest": 0.57}, "lowest_empty_level": {"over_the_film's_valence_edge_eV": 1.86, "share_on_the_guest": 0.54}, "atoms_within_3.6_Å_of_the_guest_xyz": "N -0.06 -1.76 -0.80; N -1.78 0.72 -0.78; N 0.77 2.03 0.10; Si -1.71 -0.84 1.18; N 1.78 -0.37 1.39; Si 0.60 -1.50 2.15; Si 0.30 -1.27 -2.37; N -0.54 0.12 -3.06; N 2.01 -1.17 -2.07; Si -0.30 2.87 1.24; Si -0.78 -3.06 -0.01; Si 1.97 1.33 2.14; N -1.03 -1.16 2.81; Si 1.67 2.40 -1.37; Si -1.86 1.06 -2.42; Si -2.92 1.37 0.35; N -2.27 -2.36 0.45; N 0.42 2.06 2.65; N -3.08 0.08 1.46; N -2.00 2.64 0.98; N 1.80 1.35 -2.75"}, "cell 3": {"from_its_crystal_eV": 4.18, "charge_correction_in_that_eV": 0.23, "film's_bonds_changed": "none", "neighbours_Å": "N 2.08, N 2.13, N 2.14, Si 2.48, N 2.75", "guest's_Bader_charge_e": 0.65, "cell's_moment_μB": 2.0, "guest's_Hirshfeld_moment_μB": 1.58, "highest_filled_level": {"over_the_film's_valence_edge_eV": 0.27, "share_on_the_guest": 0.56}, "lowest_empty_level": {"over_the_film's_valence_edge_eV": 1.82, "share_on_the_guest": 0.54}, "atoms_within_3.6_Å_of_the_guest_xyz": "N 1.29 -0.75 1.45; N -2.07 -0.50 0.17; N -0.83 0.11 -1.97; Si 0.53 1.37 -2.00; Si -1.64 -2.11 0.03; N 1.41 -1.55 -1.78; Si -0.19 -1.47 -2.32; Si 0.05 -0.99 2.59; N -0.85 0.46 2.83; N -0.68 -2.49 1.69; N -1.07 -2.65 -1.52; N 1.94 2.21 -1.68; Si -3.34 0.61 -0.01; Si -1.97 1.18 -2.61"}, "cell 4": {"from_its_crystal_eV": 3.12, "charge_correction_in_that_eV": 0.21, "film's_bonds_changed": {"broken": {"Si–N": 2}, "made": {"Si–N": 1}}, "neighbours_Å": "N 1.96, N 2.14, Si 2.34, N 2.38, N 2.43, N 2.47", "guest's_Bader_charge_e": 0.66, "cell's_moment_μB": 0, "highest_filled_level": {"over_the_film's_valence_edge_eV": 0.5, "share_on_the_guest": 0.6}, "lowest_empty_level": {"over_the_film's_valence_edge_eV": 1.87, "share_on_the_guest": 0.52}, "atoms_within_3.6_Å_of_the_guest_xyz": "N -0.04 -1.17 1.57; N 1.70 1.31 -0.01; Si -2.12 0.99 -0.19; N 0.94 -2.06 -0.71; N -1.30 1.60 1.27; N 0.14 1.22 -2.14; Si 0.29 -2.66 0.81; Si 0.91 2.46 -1.10; Si 0.82 -0.58 2.93; Si 2.08 1.79 1.61; Si 1.13 0.08 -3.03; N 2.27 0.32 2.47; Si -1.80 0.88 2.80; N -2.28 2.24 -1.35; Si 0.22 -2.68 -2.21; Si -0.44 3.20 1.32; Si 3.07 1.32 -1.23; N 2.73 0.08 -2.34"}}}, "+2": {"mean_from_its_crystal_eV": {"r²SCAN": 4.71, "r²SCAN+rVV10": 4.6, "PBEsol": 4.51}, "mean_from_the_free_atom_eV": {"r²SCAN": -2.8, "r²SCAN+rVV10": -3.36, "PBEsol": -4.28, "HSE06": -2.58, "DD-PBE0": -2.6}, "r²SCAN_lowest_sites": {"cell 1": {"from_its_crystal_eV": 5.5, "charge_correction_in_that_eV": 0.81, "film's_bonds_changed": {"broken": {"Si–N": 6}, "made": {"Si–N": 5}}, "neighbours_Å": "N 1.89, N 2.07, N 2.16, Si 2.42, N 2.47, N 2.60, Si 2.63", "guest's_Bader_charge_e": 1.09, "cell's_moment_μB": 1.0, "guest's_Hirshfeld_moment_μB": 0.8, "lowest_empty_level": {"over_the_film's_valence_edge_eV": 0.08, "share_on_the_guest": 0.45}, "atoms_within_3.6_Å_of_the_guest_xyz": "N -0.61 0.61 1.69; N 0.81 -1.84 0.47; N -1.56 -1.46 -0.33; Si 2.31 0.44 0.58; N 0.95 -0.04 -2.28; N -1.35 2.20 -0.29; Si 0.42 2.57 -0.34; Si -0.69 -2.65 0.56; Si -2.06 1.55 1.21; N 2.10 0.29 2.29; Si 0.71 1.18 2.83; Si -3.23 -0.64 -0.41; N 3.25 -0.71 -0.38; Si 2.60 -0.91 -1.97; Si -1.91 -1.96 -2.03; N -2.70 -0.46 -2.08; N 1.41 2.59 -1.84; N -3.40 0.51 0.86"}, "cell 2": {"from_its_crystal_eV": 4.49, "charge_correction_in_that_eV": 0.74, "film's_bonds_changed": {"broken": {"Si–N": 3}, "made": {"Si–N": 1}}, "neighbours_Å": "N 1.95, N 2.00, N 2.05, Si 2.32, N 2.44", "guest's_Bader_charge_e": 0.83, "cell's_moment_μB": 1.0, "guest's_Hirshfeld_moment_μB": 0.79, "highest_filled_level": {"over_the_film's_valence_edge_eV": 0.12, "share_on_the_guest": 0.55}, "lowest_empty_level": {"over_the_film's_valence_edge_eV": 1.25, "share_on_the_guest": 0.6}, "atoms_within_3.6_Å_of_the_guest_xyz": "N -1.76 0.54 -0.64; N 0.01 -1.90 -0.63; N 0.84 1.86 0.20; Si -1.62 -1.02 1.30; N 1.75 -0.65 1.57; Si 0.41 -1.50 -2.20; N -0.42 -0.08 -2.86; Si -0.21 2.66 1.40; Si -1.79 0.86 -2.32; Si 1.80 2.20 -1.25; Si -2.87 1.20 0.53; N 2.12 -1.40 -1.90; Si 0.77 -1.86 2.46; Si 2.05 1.06 2.35; N -1.91 2.45 1.12; Si -0.67 -3.23 0.13; N -0.86 -1.36 2.89; N 0.51 1.83 2.80; N -2.17 -2.54 0.61; N -2.98 -0.10 1.62; N 1.92 1.13 -2.61"}, "cell 3": {"from_its_crystal_eV": 5.26, "charge_correction_in_that_eV": 0.89, "film's_bonds_changed": {"made": {"Si–N": 1}}, "neighbours_Å": "N 1.99, N 2.02, N 2.12, Si 2.42", "guest's_Bader_charge_e": 0.98, "cell's_moment_μB": 3.0, "guest's_Hirshfeld_moment_μB": 2.24, "highest_filled_level": {"over_the_film's_valence_edge_eV": -0.29, "share_on_the_guest": 0.47}, "lowest_empty_level": {"over_the_film's_valence_edge_eV": 1.27, "share_on_the_guest": 0.59}, "atoms_within_3.6_Å_of_the_guest_xyz": "N -0.33 -1.39 1.38; N 1.42 1.39 0.37; N 0.02 1.35 -1.63; Si 1.99 0.54 -1.26; N -0.33 -2.09 -1.90; Si 0.37 2.62 1.08; Si -1.31 0.80 -2.49; N -0.04 1.75 2.56; N 1.54 -2.78 0.09; N 2.09 -0.96 -2.23; Si 0.92 -2.56 1.74; N -2.50 -0.35 -2.04; Si -1.71 -1.55 2.35; N 3.35 -0.24 -0.20; Si 2.71 -1.85 -0.81; Si 0.63 -1.23 -3.10; Si 3.09 1.11 1.00; N -1.01 3.37 0.35"}, "cell 4": {"from_its_crystal_eV": 3.58, "charge_correction_in_that_eV": 0.78, "film's_bonds_changed": {"broken": {"Si–N": 3}, "made": {"Si–N": 1}}, "neighbours_Å": "N 2.06, N 2.12, N 2.12, N 2.16, Si 2.36, N 2.37, N 2.67", "guest's_Bader_charge_e": 1.08, "cell's_moment_μB": 1.0, "guest's_Hirshfeld_moment_μB": 0.69, "highest_filled_level": {"over_the_film's_valence_edge_eV": 0.19, "share_on_the_guest": 0.51}, "lowest_empty_level": {"over_the_film's_valence_edge_eV": 1.59, "share_on_the_guest": 0.54}, "atoms_within_3.6_Å_of_the_guest_xyz": "N 1.11 -1.45 0.96; N 0.64 0.30 -1.99; N -1.42 -0.30 1.55; N 0.55 2.08 -0.16; Si 1.51 -0.09 1.80; N -0.93 -2.11 -0.52; N -1.95 1.30 -1.27; Si -2.20 -1.42 0.55; Si 0.76 -2.57 -0.20; Si 1.52 1.70 -1.66; Si -1.10 2.58 -0.53; N 1.51 -2.37 -1.75; Si 1.58 -0.93 -2.76; Si -1.17 0.18 3.14; Si -1.65 0.63 -2.86; N 0.60 0.19 3.43; N -3.41 -0.85 -0.50; N -1.85 2.90 0.92; Si 1.22 3.13 1.18"}}}, "+3": {"mean_from_its_crystal_eV": {"r²SCAN": 6.32, "r²SCAN+rVV10": 6.19, "PBEsol": 5.84}, "mean_from_the_free_atom_eV": {"r²SCAN": -1.18, "r²SCAN+rVV10": -1.77, "PBEsol": -2.95, "HSE06": -1.16, "DD-PBE0": -1.18}, "r²SCAN_lowest_sites": {"cell 1": {"from_its_crystal_eV": 7.94, "charge_correction_in_that_eV": 1.74, "film's_bonds_changed": {"broken": {"Si–N": 2}, "made": {"Si–N": 1}}, "neighbours_Å": "N 2.05, N 2.09, N 2.17, N 2.33, Si 2.37, N 2.48, N 2.54", "guest's_Bader_charge_e": 1.22, "cell's_moment_μB": 2.0, "guest's_Hirshfeld_moment_μB": 1.45, "highest_filled_level": {"over_the_film's_valence_edge_eV": -1.33, "share_on_the_guest": 0.35}, "lowest_empty_level": {"over_the_film's_valence_edge_eV": -0.15, "share_on_the_guest": 0.62}, "atoms_within_3.6_Å_of_the_guest_xyz": "N -0.65 0.31 1.92; N -1.45 -1.50 -0.03; N 0.95 -1.84 0.66; N 1.13 0.05 -2.04; Si 2.18 0.19 0.89; N -1.27 2.12 0.14; N 1.69 1.82 0.51; Si 0.19 2.63 0.91; Si -0.54 -2.63 0.89; Si -2.04 1.37 1.61; N -2.52 -0.48 -1.76; Si -1.77 -2.00 -1.74; Si -3.15 -0.70 -0.13; Si 0.60 0.83 3.07; N 2.11 0.08 2.57; Si 2.75 -0.80 -1.70; N 3.39 -0.53 -0.07; Si 0.80 -1.45 -3.02; Si 1.18 1.65 -2.94"}, "cell 2": {"from_its_crystal_eV": 6.15, "charge_correction_in_that_eV": 1.72, "film's_bonds_changed": {"broken": {"Si–N": 3}, "made": {"Si–N": 1}}, "neighbours_Å": "N 1.94, N 1.95, N 2.01, Si 2.39, N 2.42", "guest's_Bader_charge_e": 1.2, "cell's_moment_μB": 2.0, "guest's_Hirshfeld_moment_μB": 1.48, "lowest_empty_level": {"over_the_film's_valence_edge_eV": 0.09, "share_on_the_guest": 0.57}, "atoms_within_3.6_Å_of_the_guest_xyz": "N -1.76 0.53 -0.63; N -0.01 -1.85 -0.61; N 0.80 1.84 0.14; Si -1.68 -1.07 1.32; N 1.73 -0.67 1.56; Si 0.41 -1.54 -2.25; N -0.41 -0.09 -2.83; Si -0.21 2.70 1.39; Si -1.79 0.84 -2.32; Si 1.80 2.19 -1.28; Si -2.89 1.20 0.54; N 2.11 -1.42 -1.90; Si 0.77 -1.89 2.48; N -1.90 2.43 1.11; Si 2.05 1.04 2.36; N -0.86 -1.38 2.87; Si -0.67 -3.24 0.13; N 0.50 1.82 2.76; N -2.98 -0.10 1.63; N -2.17 -2.56 0.59; N 1.92 1.11 -2.62"}, "cell 3": {"from_its_crystal_eV": 6.24, "charge_correction_in_that_eV": 1.73, "film's_bonds_changed": {"broken": {"Si–N": 2}, "made": {"Si–N": 1}}, "neighbours_Å": "N 1.88, N 1.97, N 2.19, N 2.20, Si 2.36, N 2.36, N 2.49", "guest's_Bader_charge_e": 1.49, "cell's_moment_μB": 0, "highest_filled_level": {"share_on_the_guest": 0.6}, "lowest_empty_level": {"over_the_film's_valence_edge_eV": 0.78, "share_on_the_guest": 0.52}, "atoms_within_3.6_Å_of_the_guest_xyz": "N -1.59 0.98 -0.21; N 1.20 1.19 1.02; N -0.15 -1.07 -1.91; N 1.31 -1.77 -0.01; Si -0.17 -2.23 0.75; N -0.28 -1.07 2.09; N 0.16 1.45 -2.02; Si -1.31 2.19 -1.39; Si 1.48 -1.88 -1.72; Si 2.55 1.53 -0.12; Si 0.77 0.12 -3.07; Si -2.89 1.10 0.86; N 3.34 -0.02 0.01; Si 1.40 1.53 2.71; Si 2.97 -1.66 0.62; N 2.29 -0.61 -2.54; Si -1.53 -1.69 -2.72"}, "cell 4": {"from_its_crystal_eV": 4.94, "charge_correction_in_that_eV": 1.78, "film's_bonds_changed": {"broken": {"Si–N": 3}, "made": {"Si–N": 1}}, "neighbours_Å": "N 1.92, N 2.05, N 2.05, N 2.15, N 2.35, N 2.80", "guest's_Bader_charge_e": 1.29, "cell's_moment_μB": 0, "highest_filled_level": {"over_the_film's_valence_edge_eV": -0.99, "share_on_the_guest": 0.59}, "lowest_empty_level": {"over_the_film's_valence_edge_eV": 0.3, "share_on_the_guest": 0.5}, "atoms_within_3.6_Å_of_the_guest_xyz": "N 1.09 -1.33 0.86; N -1.46 -0.18 1.43; N 0.62 0.31 -1.93; N 0.46 2.09 -0.17; Si 1.49 0.01 1.81; N -0.99 -2.06 -0.55; Si 0.69 -2.57 -0.24; Si -2.28 -1.38 0.50; N -2.06 1.37 -1.32; Si 1.46 1.76 -1.67; Si -1.19 2.63 -0.57; N 1.44 -2.34 -1.78; Si 1.51 -0.91 -2.78; Si -1.25 0.25 3.08; N 0.52 0.21 3.39; Si -1.81 0.68 -2.91; Si 1.13 3.17 1.16"}}}, "+4": {"mean_from_its_crystal_eV": {"r²SCAN": 8.9, "r²SCAN+rVV10": 8.74, "PBEsol": 8.1}, "mean_from_the_free_atom_eV": {"r²SCAN+rVV10": 0.78, "PBEsol": -0.69, "HSE06": 1.3, "DD-PBE0": 1.27}, "r²SCAN_lowest_sites": {"cell 1": {"charge_correction_in_that_eV": 3.12, "film's_bonds_changed": {"broken": {"Si–N": 2}, "made": {"Si–N": 1}}, "neighbours_Å": "N 1.91, N 2.04, N 2.08, N 2.37, Si 2.41, N 2.57, N 2.57", "guest's_Bader_charge_e": 1.44, "cell's_moment_μB": 1.0, "guest's_Hirshfeld_moment_μB": 0.77, "lowest_empty_level": {"over_the_film's_valence_edge_eV": -1.17, "share_on_the_guest": 0.45}, "atoms_within_3.6_Å_of_the_guest_xyz": "N -0.61 0.44 1.76; N -1.43 -1.45 -0.12; N 0.92 -1.78 0.55; N 1.12 0.12 -2.08; Si 2.25 0.32 0.81; N 1.68 1.89 0.42; N -1.29 2.22 0.04; Si -0.55 -2.62 0.79; Si 0.18 2.72 0.78; Si -2.07 1.51 1.47; N -2.51 -0.40 -1.84; Si -1.78 -1.94 -1.85; Si 0.66 0.93 3.01; Si -3.15 -0.62 -0.23; N 2.13 0.16 2.48; Si 2.75 -0.72 -1.78; N 3.41 -0.45 -0.15; Si 0.80 -1.37 -3.10; N -3.37 0.49 1.06"}, "cell 2": {"from_its_crystal_eV": 8.73, "charge_correction_in_that_eV": 2.97, "film's_bonds_changed": {"broken": {"Si–N": 2}, "made": {"Si–N": 2}}, "neighbours_Å": "N 1.91, N 1.96, N 2.20, N 2.24, N 2.36, N 2.37, Si 2.50", "guest's_Bader_charge_e": 1.69, "cell's_moment_μB": 1.0, "guest's_Hirshfeld_moment_μB": 0.78, "lowest_empty_level": {"over_the_film's_valence_edge_eV": -0.34, "share_on_the_guest": 0.59}, "atoms_within_3.6_Å_of_the_guest_xyz": "N 1.55 -1.11 -0.11; N -1.33 -0.86 1.15; N 0.21 0.76 2.06; N -0.11 -1.08 -1.95; N -1.65 1.68 0.19; N 1.21 1.61 -1.24; Si 0.02 0.67 -2.41; Si -0.29 -0.94 2.53; Si -1.42 1.47 1.90; Si 1.58 -1.73 -1.82; Si 2.00 -2.18 1.16; N -1.43 1.57 -2.53; N 0.68 -2.29 2.30; Si 2.90 0.95 -1.52; Si -2.98 -1.39 1.19; Si -2.57 1.99 -1.33; Si 1.69 1.41 2.80"}, "cell 3": {"from_its_crystal_eV": 8.73, "charge_correction_in_that_eV": 3.14, "film's_bonds_changed": {"broken": {"Si–N": 2}, "made": {"Si–N": 1}}, "neighbours_Å": "N 1.84, N 1.97, N 2.14, N 2.18, N 2.31, Si 2.45, N 2.47", "guest's_Bader_charge_e": 1.8, "cell's_moment_μB": 1.0, "guest's_Hirshfeld_moment_μB": 0.76, "lowest_empty_level": {"over_the_film's_valence_edge_eV": -0.79, "share_on_the_guest": 0.58}, "atoms_within_3.6_Å_of_the_guest_xyz": "N -1.61 0.90 -0.07; N 1.17 1.16 1.08; N 1.23 -1.74 0.11; N -0.14 -1.17 -1.84; N 0.12 1.33 -1.88; Si -0.22 -2.28 0.87; N -0.36 -1.12 2.17; Si -1.35 2.13 -1.29; Si 2.55 1.52 -0.01; Si 1.56 -2.00 -1.60; Si 0.75 0.01 -3.01; Si -2.95 1.05 0.98; N 3.30 -0.04 0.11; N 2.27 -0.67 -2.43; Si 1.36 1.47 2.80; Si 2.93 -1.67 0.75; Si -1.55 -1.76 -2.62"}, "cell 4": {"from_its_crystal_eV": 7.25, "charge_correction_in_that_eV": 3.01, "film's_bonds_changed": {"broken": {"Si–N": 2}, "made": {"Si–N": 1}}, "neighbours_Å": "N 1.96, N 2.01, N 2.01, N 2.17, N 2.28, N 2.50", "guest's_Bader_charge_e": 1.81, "cell's_moment_μB": 1.0, "guest's_Hirshfeld_moment_μB": 0.78, "highest_filled_level": {"over_the_film's_valence_edge_eV": -1.6, "share_on_the_guest": 0.59}, "lowest_empty_level": {"over_the_film's_valence_edge_eV": -0.51, "share_on_the_guest": 0.52}, "atoms_within_3.6_Å_of_the_guest_xyz": "N 1.21 -1.22 0.94; N -1.27 -0.19 1.54; N 0.84 0.27 -1.80; N 0.70 2.06 -0.02; N -0.79 -2.10 -0.44; N -1.78 1.31 -1.17; Si -2.10 -1.41 0.61; Si 0.90 -2.55 -0.10; Si -0.94 2.62 -0.45; Si 1.67 1.73 -1.53; Si 1.86 -0.87 2.43; Si 1.75 -0.95 -2.63; Si -1.61 0.67 -2.80; N 1.67 -2.36 -1.63; Si -1.03 0.24 3.20; N -3.29 -0.83 -0.44; N -1.33 -1.06 -3.08; N -1.73 2.95 0.98; Si -1.29 -2.59 -2.08; Si -3.46 0.86 -0.43; N 0.74 0.19 3.51"}}}}, "doubts": ["Some of these results are doubtful; see the notes after them."], "notes_on_the_results": {"doubts": ["No lower charge than the stablest was tried.", "At charge 0 in cell 1, the guest binds to or undoes a flaw of the cell's own (N with 2 bonds, N with 4 bonds, Si with 5 bonds), which may hold some of the charge, and may be rarer in a real film.", "At charge 0 in cell 2, the guest binds to or undoes a flaw of the cell's own (N with 2 bonds, N with 4 bonds), which may hold some of the charge, and may be rarer in a real film.", "At charge 0 in cell 3, the guest binds to or undoes a flaw of the cell's own (N with 2 bonds), which may hold some of the charge, and may be rarer in a real film.", "At charge 0 in cell 4, the guest binds to or undoes a flaw of the cell's own (N with 2 bonds, N with 4 bonds), which may hold some of the charge, and may be rarer in a real film.", "At charge 0, the cells' sites rank quite differently in PBEsol than in r²SCAN, so the mean there is probably too high, and its levels unsure.", "At charge +1 in cell 1, the guest binds to or undoes a flaw of the cell's own (N with 2 bonds, N with 4 bonds, Si with 5 bonds), which may hold some of the charge, and may be rarer in a real film.", "At charge +1 in cell 2, the guest binds to or undoes a flaw of the cell's own (Si with 5 bonds), which may hold some of the charge, and may be rarer in a real film.", "At charge +1 in cell 3, the guest binds to or undoes a flaw of the cell's own (N with 2 bonds), which may hold some of the charge, and may be rarer in a real film.", "At charge +1 in cell 4, the guest binds to or undoes a flaw of the cell's own (N with 2 bonds, N with 4 bonds), which may hold some of the charge, and may be rarer in a real film.", "At charge +2 in cell 1, the guest binds to or undoes a flaw of the cell's own (N with 2 bonds, N with 4 bonds, Si with 5 bonds), which may hold some of the charge, and may be rarer in a real film.", "At charge +2 in cell 2, the guest binds to or undoes a flaw of the cell's own (Si with 5 bonds), which may hold some of the charge, and may be rarer in a real film.", "At charge +2 in cell 3, the guest binds to or undoes a flaw of the cell's own (N with 2 bonds, N with 4 bonds, Si with 5 bonds), which may hold some of the charge, and may be rarer in a real film.", "At charge +2 in cell 4, the guest binds to or undoes a flaw of the cell's own (N with 2 bonds, N with 4 bonds, Si with 5 bonds), which may hold some of the charge, and may be rarer in a real film.", "At charge +3 in cell 1, the guest binds to or undoes a flaw of the cell's own (N with 2 bonds), which may hold some of the charge, and may be rarer in a real film.", "At charge +3 in cell 2, the guest binds to or undoes a flaw of the cell's own (Si with 5 bonds), which may hold some of the charge, and may be rarer in a real film.", "At charge +3 in cell 3, the guest binds to or undoes a flaw of the cell's own (N with 2 bonds), which may hold some of the charge, and may be rarer in a real film.", "At charge +3 in cell 4, the guest binds to or undoes a flaw of the cell's own (N with 2 bonds, N with 4 bonds, Si with 5 bonds), which may hold some of the charge, and may be rarer in a real film.", "At charge +4 in cell 1, the guest binds to or undoes a flaw of the cell's own (N with 2 bonds), which may hold some of the charge, and may be rarer in a real film.", "At charge +4 in cell 3, the guest binds to or undoes a flaw of the cell's own (N with 2 bonds), which may hold some of the charge, and may be rarer in a real film.", "At charge +4 in cell 4, the guest binds to or undoes a flaw of the cell's own (N with 2 bonds, Si with 5 bonds), which may hold some of the charge, and may be rarer in a real film."]}, "run_times": ["the guest's starting places, by geometry alone, 4 runs: 8 to 10 s each on 4 vCPUs (AMD EPYC 9755).", "relaxations with a learned potential, and not DFT, 40 runs (113 atoms): 4 to 27 s each on one shared H100.", "relaxations at each charge, in r²SCAN at the searches' cutoff, in our DFT code, 4 runs (113 atoms): 236 to 313 s each on one H100.", "relaxations at each charge, in r²SCAN at the searches' cutoff, in our DFT code, 6 runs (113 atoms): 120 to 1,244 s each on 4 vCPUs (AMD EPYC 9755).", "single points in r²SCAN, then r²SCAN+rVV10, then PBEsol, with the search for lower states, in our DFT code, 24 runs (112 to 113 atoms): 47 to 447 s each on 8 vCPUs (AMD EPYC, AMD EPYC 9755, Intel Xeon).", "single points in HSE06, then DD-PBE0, with the search for lower states, in our DFT code, 4 runs (112 atoms): 13 to 22 s each on one H200.", "relaxations of the film with the guest taken out, in r²SCAN at the searches' cutoff, in our DFT code, 4 runs (112 atoms): 270 to 495 s each on 4 vCPUs (AMD EPYC 9755).", "single points in r²SCAN, with the search for lower states, in our DFT code, 3 runs (112 atoms): 93 to 186 s each on 8 vCPUs (AMD EPYC 9755).", "single points in HSE06, then DD-PBE0, with the search for lower states, in our DFT code, 20 runs (113 atoms): 24 to 54 s each on one H100.", "the free atom in r²SCAN, in our DFT code (1 atoms): 25 s on 8 vCPUs (AMD EPYC).", "the free atom in r²SCAN+rVV10, in our DFT code (1 atoms): 38 s on 8 vCPUs (AMD EPYC).", "the free atom in PBEsol, in our DFT code (1 atoms): 18 s on 8 vCPUs (AMD EPYC).", "the free atom in HSE06, in our DFT code (1 atoms): 29 s on 8 vCPUs (AMD EPYC).", "the free atom in DD-PBE0, in our DFT code (1 atoms): 29 s on 8 vCPUs (AMD EPYC 9755).", "the guest's own crystal, relaxed in r²SCAN, in our DFT code (2 atoms): 18 s on 8 vCPUs (AMD EPYC).", "the guest's own crystal, relaxed in r²SCAN+rVV10, in our DFT code (2 atoms): 19 s on 8 vCPUs (AMD EPYC).", "the guest's own crystal, relaxed in PBEsol, in our DFT code (2 atoms): 13 s on 8 vCPUs (AMD EPYC)."]}